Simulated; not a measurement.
{"formula": "Zr3O3N2", "space_group": "Cm", "property": "spontaneous polarisation and its reversal", "method": {"name": "r²SCAN, with a search for a non-polar structure from which the Berry phase could be followed, at 0 K", "program": "The DFT code, with our own scripts for that search", "known_error": "The error of these figures isn't known, since our tests against measurement counted no such run."}, "notes": ["Of six far references that were found, DFT was given only the one that a learned potential, PET-OMat, chose after relaxing each itself. No value here is the potential's.", "The search can miss a real ferroelectric, as in our tests it did NaNO₂, which reverses by turning its groups.", "The remaining notes are on the crystal's structure and ground state.", "The gap in r²SCAN is typically 20 to 30% too narrow, by our tests."], "caution": "Some of these results are doubtful; see the notes after them.", "structure": {"cell": {"a": 10.599, "b": 4.053, "c": 10.655, "beta": 90.39}, "sites": [["Zr", "2a", 0, 0, 0], ["Zr", "2a", 0.0025, 0, 0.3707], ["Zr", "2a", 0.0473, 0, 0.6823], ["Zr", "2a", 0.665, 0, 0.1903], ["Zr", "2a", 0.7147, 0, 0.4939], ["Zr", "2a", 0.7173, 0, 0.8711], ["O", "2a", 0.5504, 0, 0.0058], ["O", "2a", 0.6104, 0, 0.6866], ["O", "2a", 0.8093, 0, 0.046], ["O", "2a", 0.8124, 0, 0.3187], ["O", "2a", 0.8975, 0, 0.8155], ["O", "2a", 0.9018, 0, 0.5503], ["N", "2a", 0.0934, 0, 0.1785], ["N", "2a", 0.1531, 0, 0.8607], ["N", "2a", 0.1578, 0, 0.516], ["N", "2a", 0.5596, 0, 0.3595]], "relaxed_in": "r²SCAN", "starting_structure": "a calculated one from the Materials Project"}, "values": {"spontaneous_polarisation_μC_per_cm2": null, "switching_barrier_upper_bound_meV_per_atom": null, "polar_well_depth_upper_bound_meV_per_atom": null, "ideal_switching_field_upper_bound_MV_per_cm": null}, "ground_state": {"method": "r²SCAN", "program": "dft", "energy_above_hull_meV_per_atom": 3, "magnetic_order": "none"}, "notes_on_the_results": {"notes": ["This run failed a check, so its figures are only in these notes, as calculated, and aren't given as values. The non-polar structure that was found is so distant that, without a firm path to it, it says little of the polar well.", "No polarisation or barrier is given. The reference is a non-polar structure halfway to the reversed crystal, but it has no gap, or one under 0.15 eV, in r²SCAN (whose gaps are usually too narrow). Each atom is taken straight to a nearby place of its kind in the reversed copy, so routes on which a group turns far, and most on which layers slide, aren't tried.", "Relaxed with its symmetry held, the reference has space group P-1, and came out 600 meV per atom above the crystal.", "With its own axes and origin, it has a = 4.387 Å, b = 5.288 Å, c = 10.404 Å, alpha = 76.3°, beta = 88.53° and gamma = 71.89°, with Zr at 1a (0, 0, 0), Zr at 1f (0.5, 0, 0.5), Zr at 2i (0.0593, 0.803, 0.3415), Zr at 2i (0.3537, 0.4237, 0.8441), O at 1e (0.5, 0.5, 0), O at 1g (0, 0.5, 0.5), O at 2i (0.0929, 0.8243, 0.8156), O at 2i (0.1002, 0.6499, 0.168), N at 1b (0, 0, 0.5), N at 1d (0.5, 0, 0) and N at 2i (0.4733, 0.182, 0.6675).", "The reference lies so high that it says little of how firmly the crystal is polar, and no depth is given for the polar well.", "The search found only far references, which take a large shear, or a shift of over 1.2 Å for some atom or 0.56 Å as a root mean square. A real crystal may well not switch by so long a route."]}, "run_times": {"this_property": ["The learned potential PET-OMat, screening of polarisation-switching paths (16 atoms, 6 paths): 51 s on 4 vCPUs (AMD EPYC).", "r²SCAN relaxation, 2 runs (16 atoms): 20 s (196 k-points, 4 steps) and 21 s (48 k-points, 14 steps) on 16 vCPUs (AMD EPYC).", "r²SCAN single point (16 atoms, 432 k-points): 28 s on 16 vCPUs (AMD EPYC).", "Together these used 22 vCPU-minutes."]}}